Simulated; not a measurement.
{"formula": "LaPt2Ge2", "space_group": "P2_1/c", "property": "surface energy and work function", "of": {"face": "(1 0 0)", "terminations": ["La, with Pt at 1.20 Å beneath it as cut", "Ge, with 2 Pt at 1.19 Å beneath it as cut"]}, "method": {"name": "r²SCAN on a slab", "program": "dft", "known_error": "In our r²SCAN tests, work functions were 0.2 eV too low on average and up to 0.7 (37 faces of 16 crystals), and five elements' mean surface energies within 21% of measurement; compounds' are untested."}, "notes": ["The surface stress is rough: in our test on one face of a metal, it went from 0.8 to 1.9 N/m with the mesh and the thickness.", "The cut breaks 20.2 La–Ge (3.20 to 3.61 Å), 20.2 La–Pt (3.19 to 3.56 Å) and 5.0 Pt–Ge (2.53 Å) bonds per nm², for the two new faces together.", "The slab's two sides differ, so its energy and stress are their means, and any pair of numbers is in the order of the terminations.", "The slab is bare and stoichiometric. A learned potential (PET-OMat) chose its cut and starting positions, from which r²SCAN relaxed it, with its middle held. A reconstruction may have been missed, and no other thickness was tried.", "The values leave out spin–orbit coupling."], "structure": {"cell": {"a": 9.844, "b": 4.462, "c": 8.889, "beta": 90.95}, "sites": [["La", "4e", 0.2437, 0.2445, 0.1281], ["Pt", "4e", 0.1223, 0.7432, 0.3773], ["Pt", "4e", 0.4998, 0.6828, 0.1406], ["Ge", "4e", 0.0001, 0.7418, 0.1254], ["Ge", "4e", 0.3788, 0.6983, 0.3897]], "relaxed_in": "r²SCAN", "starting_structure": "a calculated one from the Materials Project", "slab": {"atoms": 40, "thickness_A": 19.7, "surface_cell": {"a": 4.46, "b": 8.89, "gamma": 90.0}}}, "values": {"mean_surface_energy_J_per_m2": 1.31, "work_function_eV": [2.39, 4.84], "mean_tensile_surface_stress_averaged_over_directions_N_per_m": 0.4, "outer_atoms_move_out_from_slab_middle_A": [{"La": -0.18}, {"Ge": -0.27}]}, "ground_state": {"method": "r²SCAN", "program": "dft", "energy_above_hull_meV_per_atom": 0, "magnetic_order": "none"}, "run_times": {"this_property": ["The learned potential PET-OMat, first guess at the structure, which DFT may not use (20 atoms): 13 s on 4 vCPUs (AMD EPYC).", "The learned potential PET-OMat, screening and relaxations of candidate slabs, 3 runs (at most 112 atoms): from 59 s (1 face) to 4.8 min (15 faces) on 16 vCPUs, summing to 6.8 min.", "r²SCAN relaxation in a fixed cell, 5 runs (40 atoms, cell with vacuum): from 86 s (36 k-points, 6 steps) to 2.2 min (36 k-points, 7 steps) on 16 vCPUs (AMD EPYC), summing to 8.6 min.", "r²SCAN single point, 8 runs: from 57 s (20 atoms, 650 k-points) to 2.6 min (40 atoms, 65 k-points, cell with vacuum) on 16 vCPUs, summing to 14 min.", "Together these used 7.8 vCPU-hours.", "These runs were for 5 cuts of its faces together."]}}